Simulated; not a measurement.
{"formula": "AgBi2SbS6", "space_group": "R3", "property": "piezoelectric response", "method": {"name": "r²SCAN+rVV10, from the Berry phases and stresses of strained cells, the Born charges and the vibrations at Γ, at 0 K, with the response to a field in r²SCAN", "program": "dft", "known_error": "In our tests of r²SCAN on three crystals like wurtzite, d₃₃ was 2 to 20% from the measured one, and a soft crystal's coefficients, or those whose electrons' and atoms' parts largely cancel, can be much further off."}, "notes": ["The coefficients are the independent ones of one domain, in Voigt's notation, with x along a and y in the plane of a and b. e is for a held strain, and d for a free crystal. Both change sign in the inverted crystal.", "The values leave out spin–orbit coupling.", "The remaining notes are on the crystal's structure and ground state.", "r²SCAN+rVV10 puts Cu's and Ag's filled d levels too high, so such a compound's gap is typically 0.6 to 1.1 eV too narrow, and can close."], "values": {"largest_longitudinal_e_C_per_m2": 1.42, "largest_longitudinal_d_pC_per_N": 62.6, "largest_shear_d_pC_per_N": 121, "size_of_hydrostatic_d_pC_per_N": 19.7, "largest_longitudinal_g_mV_m_per_N": 157, "largest_thickness_coupling_k2_percent": 10.5, "largest_shear_thickness_coupling_k2_percent": 27.0, "largest_clamped_film_e31f_C_per_m2": 1.71, "largest_harvesting_figure_GPa": 8.8, "e_C_per_m2": {"e11": -0.62, "e14": -0.34, "e15": 0.58, "e22": 0.46, "e31": 1.04, "e33": 0.72}, "d_pC_per_N": {"d11": -41.0, "d14": -43.8, "d15": 64.6, "d22": 28.1, "d31": 4.9, "d33": 10.0}, "elastic_constants_GPa": {"C11": 87.5, "C12": 65.0, "C13": 30.4, "C33": 42.9, "C44": 14.3, "C14": -0.4, "C15": 4.5}}, "structure": {"cell": {"a": 6.931, "c": 17.429}, "sites": [["Ag", "3a", 0, 0, 0], ["Bi", "3a", 0, 0, 0.2288], ["Bi", "3a", 0, 0, 0.7499], ["Sb", "3a", 0, 0, 0.4355], ["S", "9b", 0.0057, 0.4038, 0.1815], ["S", "9b", 0.0588, 0.6799, 0.0072]], "relaxed_in": "r²SCAN+rVV10", "starting_structure": "a calculated one from the Alexandria database"}, "ground_state": {"method": "r²SCAN+rVV10", "program": "dft", "energy_above_hull_meV_per_atom": 69, "magnetic_order": "none"}, "notes_on_the_results": {"notes": ["The longitudinal e is largest in size along (x, y, z) = (0.26, 0.82, 0.52), at +1.42 C/m². Of that, +0.03 comes from the electrons with the atoms held, and +1.39 from the atoms' shifts.", "A plate's most nearly longitudinal thickness vibration has a coupling k² of up to 10.5%, with the plate's normal along (x, y, z) = (0.25, 0.65, 0.71). Along it, the static permittivity with the cell held is 29.0, and the stiffness against stretching is 58 GPa. A shear thickness vibration's k² is up to 27.0%, with the normal along (x, y, z) = (−0.19, 0.97, 0.16). Its motion is along (x, y, z) = (0.86, 0.10, 0.50), with an e of 0.97 C/m² in size and a stiffness at zero field of 8.4 GPa. The static permittivity along that normal is 33.8.", "In a film that its substrate holds in the plane, the transverse coefficient e₃₁,f, which is the charge on its faces for a stretch in the plane, is up to 1.71 C/m² in size, with the film's normal along (x, y, z) = (0.37, 0.93, 0.00). With that normal, e₃₁,f is −1.71 C/m² for a stretch along (x, y, z) = (0.90, −0.35, −0.27), against −0.21 for one across that. Of the −1.71, −0.29 comes from the electrons with the atoms held, and −1.42 from the atoms' shifts, to which the vibration at 189 cm⁻¹ (81% S and 15% Sb, by kinetic energy) gives −0.75. The harvesting figure e₃₁,f²/ε is up to 8.8 GPa, with the normal along (x, y, z) = (0.36, 0.93, 0.00), where the film's relative permittivity is 37.8.", "In size, the largest longitudinal d is 62.6 pC/N, along (x, y, z) = (0.30, 0.89, 0.34). The largest voltage coefficient g of a plate with electrodes on its faces, which is d over the free crystal's permittivity, both along its normal, is 157 mV m/N, along (x, y, z) = (0.28, 0.84, 0.46). The largest shear coefficient of any cut is 121 pC/N in size, with the field along (x, y, z) = (−0.22, 0.97, 0.12), and the shear in a plane that contains the field. The hydrostatic coefficient, which is the polarisation that an equal pressure on all sides gives, is 19.7 pC/N in size. For a field along the polar axis, in whichever sense gives the larger result, the least of the three principal strain coefficients is 4.9 pC/N, so the crystal swells in every direction."]}, "run_times": {"this_property": ["r²SCAN+rVV10 finite-difference Γ-point phonons with their ground state (10 atoms, 98 k-points): 2.8 min on 16 vCPUs (Intel Xeon).", "r²SCAN DFPT permittivity and Born charges with their ground state (10 atoms, 98 k-points, further k-points of its own for the field's response): 26 s on 16 vCPUs (Intel Xeon).", "r²SCAN+rVV10 single point with Berry-phase polarisation, 5 runs (10 atoms, 7×7×7 k-mesh): 28 to 58 s each on 16 vCPUs (Intel Xeon), summing to 3.0 min.", "Together these used 99 vCPU-minutes."]}}